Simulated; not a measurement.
{"formula": "NH4FeBP2O8(OH)", "space_group": "P2_1/c", "property": "magnetocrystalline anisotropy and orbital moments", "method": {"name": "r²SCAN with spin–orbit coupling, in the projected form, by second variation, without the spins' canting", "program": "dft", "known_error": "On insulators with first-row d³ or high-spin d⁵ ions in our tests, it missed the measured anisotropy by up to 0.35 meV per magnetic atom. On eight of those in the DFT code, second variation missed by up to 0.13 meV, which was half of that crystal's measured value, and gave the wrong sign for one with a tiny anisotropy. r²SCAN has no unique form for spins that can tilt. On 60 random magnets with small cells, in the DFT code but with older PAW data and coarser k-meshes, the spin–orbit part in its multicollinear form, which we trust less, differed from the projected form's by a median of 21%, and had the other sign for 6."}, "notes": ["These values belong to the calculated collinear order, which may well not be the real one, and another order would have others.", "In the calculated order, spins are opposed in all of the Fe–Fe pairs at 5.12 Å and in none at 5.16 Å. The real crystal's pattern can be another.", "The anisotropy is for 0 K, and includes the dipolar energy. We haven't tested the orbital moments against measurements.", "An element's sites are numbered as they come in the structure.", "The remaining notes are on the crystal's structure and ground state.", "In our tests on oxides, the gap in r²SCAN with a U missed measured ones by 0.5 eV on average, and was about as often too wide as too narrow.", "r²SCAN+U can choose the wrong magnetic order, or give one to a crystal that really has none."], "caution": "Some of these results are doubtful; see the notes after them.", "values": {"anisotropy_constant_MJ_per_m3": 0.019, "anisotropy_energy_meV_per_magnetic_atom": 0.022, "easy_axis": "[1 0 −0.80]", "hard_axis": "[0.91 0 1]", "direction_is_clear_of_the_known_error": false, "orbital_moments_μB": {"spins along [1 0 −0.80]": {"Fe": 0.013}, "spins along b": {"Fe": 0.014}}}, "structure": {"cell": {"a": 9.47, "b": 8.265, "c": 9.764, "beta": 103.13}, "sites": [["N", "4e", 0.1747, 0.0932, 0.0686], ["H", "4e", 0.1088, 0.1874, 0.0266], ["H", "4e", 0.1389, 0.0463, 0.1532], ["H", "4e", 0.1738, 0.005, -0.006], ["H", "4e", 0.2776, 0.1353, 0.1068], ["H", "4e", 0.3963, 0.0836, 0.5019], ["Fe", "4e", 0.2111, 0.6563, 0.934], ["B", "4e", 0.3323, 0.0661, 0.6902], ["P", "4e", 0.0772, 0.5572, 0.2053], ["P", "4e", 0.4207, 0.7442, 0.7229], ["O", "4e", 0.0732, 0.514, 0.8047], ["O", "4e", 0.0865, 0.6623, 0.0789], ["O", "4e", 0.1165, 0.6479, 0.3461], ["O", "4e", 0.1873, 0.0867, 0.7162], ["O", "4e", 0.3123, 0.0519, 0.5357], ["O", "4e", 0.3501, 0.632, 0.8109], ["O", "4e", 0.3638, 0.7186, 0.5666], ["O", "4e", 0.407, 0.5757, 0.2642], ["O", "4e", 0.4117, 0.2146, 0.7384]], "relaxed_in": "r²SCAN+U (U = 2.5 eV on Fe)", "starting_structure": "a measured one from the Crystallography Open Database"}, "ground_state": {"method": "r²SCAN+U", "program": "dft", "energy_above_hull_meV_per_atom": 0, "magnetic_order": "antiferromagnetic"}, "notes_on_the_results": {"notes": ["Spin–orbit coupling is added to the collinear state by second variation. In r²SCAN the spin moments within atomic spheres are Fe ±3.97, O1 ±0.07, O2 ±0.08, O3 ±0.08, O5 ±0.03, O6 ±0.08, O7 ±0.08 μB. This calculation leaves out the U, so its moments and gap differ from the ground state's. Without spin–orbit coupling, and on a rough k-mesh, the gap is about 2.3 eV.", "The easiest direction comes out as [1 0 −0.80]. Spins along b cost 0.0217 meV per magnetic atom more, and along [0.91 0 1], the hardest, 0.0468. The barrier between the first two is K = 0.0187 MJ/m³. K is less than semilocal functionals usually miss by in an insulator, so which direction is easier isn't settled.", "In meV per magnetic atom, the energy along b less that along [1 0 −0.80] is made of +0.0233 from spin–orbit coupling in second variation and −0.0017 from the dipolar fields between the atoms (without a sample's shape). Half the change in each element's spin–orbit energy is N +0.0000, H +0.0000, Fe +0.0186, B +0.0000, P +0.0015, O +0.0037. That splits what two elements cause together equally between them, and would add up to the first part if second order were exact.", "Orbital moments are means over a site's atoms, projected on orthogonalised (Löwdin) atomic orbitals, in second variation, and positive where parallel to the atom's spin.", "The dipolar part is summed over the spin density of the run without spin–orbit coupling. It leaves out each atom's field on itself, taking an atom to be all the points that lie nearest to it. With touching spheres as the atoms, it would be −0.0022 meV per magnetic atom, in place of −0.0017.", "In its projected form, r²SCAN sees the spin density only along the direction that is being tested, so a tilt of the spins away from that direction has no exchange field. Symmetry lets the spins cant when they lie along some of these directions. The projected form leaves out the energy of that canting, which can exceed the whole anisotropy, and reverse its sign. Second variation in the multicollinear form, which includes canting but can also give an ion a false anisotropy, above all one of spin ½, would make the whole energy along b less that along [1 0 −0.80] +0.054 meV per magnetic atom, in place of +0.022.", "The finest k-mesh has 144 points, with a smearing of 0.05 eV. The directions are compared by their free energies at that smearing. The PAW data and the cutoff, of 594 eV, are the defaults of the DFT code."]}, "run_times": {"this_property": ["r²SCAN single point (76 atoms, 18 k-points, spin-polarised): 34 s on 16 vCPUs (Intel Xeon).", "NumPy and SciPy, dipolar sum over the spin density: 67 s on 16 vCPUs (Intel Xeon).", "r²SCAN single point with force-theorem magnetic anisotropy, continued from the converged state, 3 runs (76 atoms, 18 k-points, spin-polarised): from 91 s to 6.9 min (144-point k-mesh for the non-self-consistent bands) on 16 vCPUs (Intel Xeon), summing to 15 min.", "Together these used 4.5 vCPU-hours."]}}